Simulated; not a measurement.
{"formula": "Tm4Os7Ge6", "space_group": "Im-3m", "property": "Mössbauer parameters", "of": {"nucleus": "189Os"}, "method": {"name": "r²SCAN", "program": "our DFT code", "known_error": "These runs use our DFT code's usual PAW data, as the ground state did."}, "notes": ["The parameters are for atoms at rest. Velocities are for the γ ray of 36.2 keV. The coupling is eQVzz, for the ground level's tabulated quadrupole moment Q of +860 mb (Stone, IAEA, INDC(NDS)-0833, 2021). A site's number counts its element's sites in the structure's order.", "The hyperfine field rests on the calculated magnetic order, leaves out its orbital and dipolar parts, which can be as large, and isn't given as a value. It has hardly been tested at this nucleus, and may be several times off.", "The isomer shift is against a source of ¹⁸⁹Ir, from the density at the nucleus by a straight line that is fitted to the measured shifts of 5 sites. So few sites, none of them in an alloy, make the known error itself unsure, and three of them are complex ions, which we calculated in salts of our own choice. We haven't compared this nucleus's calculated couplings with measured ones. Any hyperfine field from the 4f moments of Tm is left out.", "Spin–orbit coupling is left out, which can move the gradients at and beside Os. In our tests it moved some heavy elements' by next to nothing, and Bi's in Bi₂Se₃ by over half.", "The gradients are those of the magnetic state, whose order, uneven filling of the orbitals or slight distortion can give a site a gradient or an asymmetry that the structure's symmetry forbids.", "The remaining notes are on the crystal's structure and ground state.", "Tm is calculated as trivalent, with its 4f electrons held in the core, so their moment and levels are left out. Its PAW file is pslibrary's, regenerated with an added f projector that was set by agreement with VASP.", "The ground state's values with spin–orbit coupling are our DFT code's without it, plus the changes that VASP finds in r²SCAN, since our DFT code can't add it with our PAW files that hold 4f electrons in the core.", "r²SCAN can give a metal moments that are too large, or that the real one lacks, and can choose the wrong order."], "structure": {"cell": {"a": 8.27}, "sites": [["Tm", "8c", 0.25, 0.25, 0.25], ["Os", "2a", 0, 0, 0], ["Os", "12d", 0.25, 0, 0.5], ["Ge", "12e", 0.3109, 0, 0]], "relaxed_in": "r²SCAN", "starting_structure": "a calculated one from the Materials Project"}, "values": {"sites": {"Os1": {"isomer_shift_mm_per_s": 0.78, "quadrupole_coupling_mm_per_s": 0, "contact_hyperfine_field_T": null}, "Os2": {"isomer_shift_mm_per_s": -0.07, "quadrupole_coupling_mm_per_s": -0.99, "Vzz_1e21_V_per_m2": -1.39, "asymmetry": 0, "Vzz_axis": "along ⟨100⟩", "contact_hyperfine_field_T": null}}, "mean_isomer_shift_mm_per_s": 0.06}, "ground_state": {"method": "r²SCAN", "program": "our DFT code", "energy_above_hull_meV_per_atom": 8, "magnetic_order_without_4f_moments": "ferromagnetic", "kind_of_order_is_decided_in_this_method": false}, "notes_on_the_results": {"notes": ["At Os1 the calculation gives a contact hyperfine field of +1.0 T, counted as positive along the crystal's net spin moment.", "At Os2 the calculation gives a contact hyperfine field of +3.3 T, counted as positive along the crystal's net spin moment.", "By Löwdin's projections in our DFT code, Os1's d orbitals hold 7.20 electrons; Os2's d orbitals hold 7.08 electrons, and dxy + dx²−y² − (dxz + dyz)/2 − dz² is +0.28, with z along the axis of Vzz. These counts move charge from anions to cations, so they compare only between sites with like neighbours, and to about 0.03 electron. A positive imbalance makes Vzz more positive, but uneven p orbitals, which aren't counted, often outweigh it."]}, "run_times": {"this_property": ["Our DFT code, r²SCAN single point with electric field gradients (17 atoms, 9×9×9 k-mesh, spin-polarised): 2.4 min on 4 vCPUs (Intel Xeon).", "Our DFT code, r²SCAN single point with electric field gradients on a coarser k-mesh as a check (17 atoms, 7×7×7 k-mesh, spin-polarised): 2.5 min on 4 vCPUs (Intel Xeon).", "Our DFT code, r²SCAN single point (17 atoms, 7×7×7 k-mesh, spin-polarised): 34 s on 16 vCPUs (AMD EPYC).", "Together these used 29 vCPU-minutes."]}}